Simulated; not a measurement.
{"formula": "ZnCrVO4", "space_group": "Imma", "property": "shifts of the vibrations at Γ with pressure", "method": {"name": "harmonic modes at Γ, from force constants by displacements in r²SCAN+U, in cells with 2% less and more volume, with the shape and atoms relaxed, in the same magnetic order", "program": "The DFT code, with our own scripts for the modes and their slopes", "known_error": "We haven't tested a magnet's slopes against measurement, but in 14 insulators without moments, half of 62 measured slopes, all under 10 cm⁻¹ per GPa, were met within 0.4."}, "notes": ["A Grüneisen parameter is −d ln ν/d ln V, and a slope is that times the frequency over the bulk modulus, both at zero pressure and 0 K.", "A line whose frequency is imaginary or zero is given no shift.", "Polar modes are taken at their transverse frequencies.", "The magnetic order lowers the symmetry, and so splits some lines. Their means are given.", "A negative frequency is an imaginary one.", "Wavevectors q are in the reciprocal axes of the conventional cell.", "The remaining notes are on the crystal's structure and ground state.", "In our tests on oxides, the gap in r²SCAN with a U missed measured ones by 0.5 eV on average, and was about as often too wide as too narrow.", "r²SCAN+U can choose the wrong magnetic order, or give one to a crystal that really has none."], "caution": "Some of these results are doubtful; see the notes after them.", "structure": {"cell": {"a": 5.93, "b": 5.894, "c": 8.392}, "sites": [["Zn", "4e", 0, 0.25, 0.6239], ["Cr", "4c", 0.25, 0.25, 0.25], ["V", "4a", 0, 0, 0], ["O", "8h", 0, 0.0234, 0.2421], ["O", "8i", 0.2299, 0.25, 0.0118]], "relaxed_in": "r²SCAN+U (U = 1 eV on Cr and 1 eV on V)", "starting_structure": "a calculated one from the Alexandria database"}, "values": {"highest_mode_slope_cm-1_per_GPa": null, "highest_mode_gruneisen_parameter": null, "least_gruneisen_parameter_of_modes_from_50_cm-1": null, "modes": [{"frequency_cm-1": -1098, "symmetry": "B3g", "allowed_in": "Raman", "gruneisen_parameter": null, "slope_cm-1_per_GPa": null, "kinetic_energy_and_motion": "O 99%"}, {"frequency_cm-1": 174, "symmetry": "B2u", "allowed_in": "infrared", "gruneisen_parameter": null, "slope_cm-1_per_GPa": null, "kinetic_energy_and_motion": "Zn 53%, V 32%, O 15%"}, {"frequency_cm-1": 175, "symmetry": "B3u", "allowed_in": "infrared", "gruneisen_parameter": null, "slope_cm-1_per_GPa": null, "kinetic_energy_and_motion": "Zn 51%, Cr 33%, O 16%"}, {"frequency_cm-1": 181, "symmetry": "Ag", "allowed_in": "Raman", "gruneisen_parameter": null, "slope_cm-1_per_GPa": null, "kinetic_energy_and_motion": "Zn 96%"}, {"frequency_cm-1": 182, "symmetry": "B3g", "allowed_in": "Raman", "gruneisen_parameter": null, "slope_cm-1_per_GPa": null, "kinetic_energy_and_motion": "Zn 95%"}, {"frequency_cm-1": 184, "symmetry": "B2g", "allowed_in": "Raman", "gruneisen_parameter": null, "slope_cm-1_per_GPa": null, "kinetic_energy_and_motion": "Zn 96%"}, {"frequency_cm-1": 185, "symmetry": "B1u", "allowed_in": "infrared", "gruneisen_parameter": null, "slope_cm-1_per_GPa": null, "kinetic_energy_and_motion": "Zn 57%, V 16%"}, {"frequency_cm-1": 191, "symmetry": "Au", "allowed_in": "neither Raman nor infrared", "gruneisen_parameter": null, "slope_cm-1_per_GPa": null, "kinetic_energy_and_motion": "V 55%, Cr 27%, O 18%"}, {"frequency_cm-1": 199, "symmetry": "B2u", "allowed_in": "infrared", "gruneisen_parameter": null, "slope_cm-1_per_GPa": null, "kinetic_energy_and_motion": "V 63%, Cr 19%, O 18%"}, {"frequency_cm-1": 201, "symmetry": "B3u", "allowed_in": "infrared", "gruneisen_parameter": null, "slope_cm-1_per_GPa": null, "kinetic_energy_and_motion": "Cr 57%, V 22%, O 20%"}, {"frequency_cm-1": 285, "symmetry": "Au", "allowed_in": "neither Raman nor infrared", "gruneisen_parameter": null, "slope_cm-1_per_GPa": null, "kinetic_energy_and_motion": "Cr 58%, V 37%"}, {"frequency_cm-1": 296, "symmetry": "B1u", "allowed_in": "infrared", "gruneisen_parameter": null, "slope_cm-1_per_GPa": null, "kinetic_energy_and_motion": "V 62%, Cr 34%"}, {"frequency_cm-1": 345, "symmetry": "B2u", "allowed_in": "infrared", "gruneisen_parameter": null, "slope_cm-1_per_GPa": null, "kinetic_energy_and_motion": "V 39%, Cr 29%, Zn 18%"}, {"frequency_cm-1": 347, "symmetry": "B3u", "allowed_in": "infrared", "gruneisen_parameter": null, "slope_cm-1_per_GPa": null, "kinetic_energy_and_motion": "Cr 37%, V 30%, Zn 19%"}, {"frequency_cm-1": 370, "symmetry": "B1u", "allowed_in": "infrared", "gruneisen_parameter": null, "slope_cm-1_per_GPa": null, "kinetic_energy_and_motion": "V 42%, Cr 33%"}, {"frequency_cm-1": 376, "symmetry": "B1g", "allowed_in": "Raman", "gruneisen_parameter": null, "slope_cm-1_per_GPa": null, "kinetic_energy_and_motion": "O 100%"}, {"frequency_cm-1": 407, "symmetry": "Ag", "allowed_in": "Raman", "gruneisen_parameter": null, "slope_cm-1_per_GPa": null, "kinetic_energy_and_motion": "O 100%"}, {"frequency_cm-1": 408, "symmetry": "B2g", "allowed_in": "Raman", "gruneisen_parameter": null, "slope_cm-1_per_GPa": null, "kinetic_energy_and_motion": "O 100%"}, {"frequency_cm-1": 425, "symmetry": "B2u", "allowed_in": "infrared", "gruneisen_parameter": null, "slope_cm-1_per_GPa": null, "kinetic_energy_and_motion": "O 79%, V 20%"}, {"frequency_cm-1": 437, "symmetry": "B1u", "allowed_in": "infrared", "gruneisen_parameter": null, "slope_cm-1_per_GPa": null, "kinetic_energy_and_motion": "Cr 59%, V 31%"}, {"frequency_cm-1": 437, "symmetry": "B1g", "allowed_in": "Raman", "gruneisen_parameter": null, "slope_cm-1_per_GPa": null, "kinetic_energy_and_motion": "O 100%; stretches Cr–O"}, {"frequency_cm-1": 443, "symmetry": "Au", "allowed_in": "neither Raman nor infrared", "gruneisen_parameter": null, "slope_cm-1_per_GPa": null, "kinetic_energy_and_motion": "O 80%; stretches Cr–O"}, {"frequency_cm-1": 449, "symmetry": "B3u", "allowed_in": "infrared", "gruneisen_parameter": null, "slope_cm-1_per_GPa": null, "kinetic_energy_and_motion": "O 80%; stretches Cr–O"}, {"frequency_cm-1": 457, "symmetry": "B2u", "allowed_in": "infrared", "gruneisen_parameter": null, "slope_cm-1_per_GPa": null, "kinetic_energy_and_motion": "O 69%, V 17%"}, {"frequency_cm-1": 470, "symmetry": "B3u", "allowed_in": "infrared", "gruneisen_parameter": null, "slope_cm-1_per_GPa": null, "kinetic_energy_and_motion": "O 65%, Cr 29%; stretches Cr–O"}, {"frequency_cm-1": 476, "symmetry": "B1u", "allowed_in": "infrared", "gruneisen_parameter": null, "slope_cm-1_per_GPa": null, "kinetic_energy_and_motion": "O 71%, Cr 17%; stretches Cr–O"}, {"frequency_cm-1": 481, "symmetry": "Au", "allowed_in": "neither Raman nor infrared", "gruneisen_parameter": null, "slope_cm-1_per_GPa": null, "kinetic_energy_and_motion": "O 97%; stretches Cr–O"}, {"frequency_cm-1": 483, "symmetry": "B1u", "allowed_in": "infrared", "gruneisen_parameter": null, "slope_cm-1_per_GPa": null, "kinetic_energy_and_motion": "O 94%; stretches Cr–O"}, {"frequency_cm-1": 486, "symmetry": "B3g", "allowed_in": "Raman", "gruneisen_parameter": null, "slope_cm-1_per_GPa": null, "kinetic_energy_and_motion": "O 97%; stretches Cr–O and Zn–O"}, {"frequency_cm-1": 489, "symmetry": "B2g", "allowed_in": "Raman", "gruneisen_parameter": null, "slope_cm-1_per_GPa": null, "kinetic_energy_and_motion": "O 97%; stretches Zn–O and Cr–O"}, {"frequency_cm-1": 491, "symmetry": "Ag", "allowed_in": "Raman", "gruneisen_parameter": null, "slope_cm-1_per_GPa": null, "kinetic_energy_and_motion": "O 97%; stretches Cr–O and Zn–O"}, {"frequency_cm-1": 579, "symmetry": "B3g", "allowed_in": "Raman", "gruneisen_parameter": null, "slope_cm-1_per_GPa": null, "kinetic_energy_and_motion": "O 99%"}, {"frequency_cm-1": 593, "symmetry": "B2g", "allowed_in": "Raman", "gruneisen_parameter": null, "slope_cm-1_per_GPa": null, "kinetic_energy_and_motion": "O 99%; stretches Cr–O"}, {"frequency_cm-1": 595, "symmetry": "B2u", "allowed_in": "infrared", "gruneisen_parameter": null, "slope_cm-1_per_GPa": null, "kinetic_energy_and_motion": "O 77%; stretches Zn–O and Cr–O"}, {"frequency_cm-1": 603, "symmetry": "B3u", "allowed_in": "infrared", "gruneisen_parameter": null, "slope_cm-1_per_GPa": null, "kinetic_energy_and_motion": "O 77%; stretches Zn–O and Cr–O"}, {"frequency_cm-1": 606, "symmetry": "Ag", "allowed_in": "Raman", "gruneisen_parameter": null, "slope_cm-1_per_GPa": null, "kinetic_energy_and_motion": "O 99%"}, {"frequency_cm-1": 608, "symmetry": "B1u", "allowed_in": "infrared", "gruneisen_parameter": null, "slope_cm-1_per_GPa": null, "kinetic_energy_and_motion": "O 79%; stretches Zn–O and Cr–O"}, {"frequency_cm-1": 649, "symmetry": "B1u", "allowed_in": "infrared", "gruneisen_parameter": null, "slope_cm-1_per_GPa": null, "kinetic_energy_and_motion": "O 92%; stretches Zn–O"}, {"frequency_cm-1": 682, "symmetry": "Ag", "allowed_in": "Raman", "gruneisen_parameter": null, "slope_cm-1_per_GPa": null, "kinetic_energy_and_motion": "O 100%; stretches Zn–O"}], "bulk_modulus_GPa": 194, "percent_change_of_axes_for_1_percent_of_volume": {"a": 0.31, "b": 0.34, "c": 0.35}}, "ground_state": {"method": "r²SCAN+U", "program": "dft", "energy_above_hull_meV_per_atom": 5, "magnetic_order": "ferrimagnetic"}, "notes_on_the_results": {"notes": ["In frozen waves, with the same functional and other k-points, the mode nearest to the one at 1098i cm⁻¹ lies at 881i, so that frequency is doubtful.", "An imaginary frequency means that in r²SCAN+U the crystal would distort along that vibration. Moving the atoms along the vibration at 1098i cm⁻¹ would lower the space group to C2/m.", "No shift counts as a value, since the structure is unstable as calculated.", "Its harmonic spectrum, by frozen waves, has a mode of 1242i cm⁻¹ at the zone-boundary point q = (0, 0, 1), so the crystal may distort at 0 K, and all of this is for the undistorted structure. With a Hubbard U, so large an imaginary mode, beside unusually noisy force constants, probably means that the electrons' calculated state is itself unstable, or nearly so, to an order of charges or orbitals that its cell or symmetry leaves out. It then doesn't show that the real crystal distorts. The numbers here are for that same state, and may be far off."]}, "run_times": {"this_property": ["r²SCAN+U relaxation in a fixed cell, 7 runs (14 atoms, 294 k-points, spin-polarised): from 26 s (1 step) to 67 s (4 steps) on 16 vCPUs (AMD EPYC), summing to 5.1 min.", "r²SCAN+U finite-difference Γ-point phonons with their ground state, 3 runs (14 atoms, 144 k-points, spin-polarised): 16 to 23 min each on 16 vCPUs (Intel Xeon), summing to 56 min.", "Together these used 16 vCPU-hours."]}}